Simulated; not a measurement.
{"series": "Ions by the loss of Et from MMe2Et, in the gas", "what_changes": "the central atom, M", "about": "These values are gathered from the members' own records, and the series may have further members that aren't given here. A pair of members is compared in the methods that have both. The methods disagree on it if two put it in opposite orders, each by more than any stated margin, and it's otherwise too close to tell if one is within that margin. Signs are counted likewise. A percentage is null where the mean size is within the margin. Agreement between methods doesn't show that they're right.", "quantities": [{"quantity": "the threshold at 0 K of dissociative attachment, with the electron on what is lost, in eV", "methods_and_checks": ["A threshold is the least energy that an electron has to bring for the parts at rest, with no barrier or resonance calculated, and a negative one means that the step gives out energy. Single points in PySCF, in a triple-zeta basis with diffuse functions (quadruple zeta for CCSD(T)), on ωB97X-D3(BJ) structures, with a shared spin–orbit shift and, unless the value is vertical, zero-point energy. A member may never have been made. Each ion has the lowest form that any start reached. Other isomers weren't searched for, and may lie lower. Thresholds of attachment aren't checked against measurements."], "members": [{"member": "e⁻ + BMe2Et → BMe2 + C2H5⁻", "ωB97M-V": 4.56, "PBE0-D3(BJ)": 4.48, "r²SCAN-D4": 4.32, "B2GP-PLYP-D3(BJ)": 4.5, "CCSD(T)": 4.49}, {"member": "e⁻ + AlMe2Et → AlMe2 + C2H5⁻", "ωB97M-V": 3.61, "PBE0-D3(BJ)": 3.49, "r²SCAN-D4": 3.41, "B2GP-PLYP-D3(BJ)": 3.54, "CCSD(T)": 3.53}, {"member": "e⁻ + GaMe2Et → GaMe2 + C2H5⁻", "ωB97M-V": 3.25, "PBE0-D3(BJ)": 3.27, "r²SCAN-D4": 3.18, "B2GP-PLYP-D3(BJ)": 3.31, "CCSD(T)": 3.3}, {"member": "e⁻ + InMe2Et → InMe2 + C2H5⁻", "ωB97M-V": 2.73, "PBE0-D3(BJ)": 2.73, "r²SCAN-D4": 2.6, "B2GP-PLYP-D3(BJ)": 2.76, "CCSD(T)": 2.74}, {"member": "e⁻ + SiMe2Et → SiMe2 + C2H5⁻", "ωB97M-V": 2.63, "PBE0-D3(BJ)": 3.01, "r²SCAN-D4": 3.03, "B2GP-PLYP-D3(BJ)": 2.86, "CCSD(T)": 2.71}, {"member": "e⁻ + GeMe2Et → GeMe2 + C2H5⁻", "note": "GeMe2 keeps 1 imaginary mode, of up to 65i cm⁻¹, which pushing the atoms that way didn't remove.", "ωB97M-V": 2.08, "PBE0-D3(BJ)": 2.32, "r²SCAN-D4": 2.31, "B2GP-PLYP-D3(BJ)": 2.24, "CCSD(T)": 2.15}, {"member": "e⁻ + SnMe2Et → SnMe2 + C2H5⁻", "ωB97M-V": 1.72, "PBE0-D3(BJ)": 1.87, "r²SCAN-D4": 1.84, "B2GP-PLYP-D3(BJ)": 1.76, "CCSD(T)": 1.71}], "agreement": {"margin": 0.05, "all methods": {"on_each_member's_sign": {"agree": 7, "disagree": 0}, "on_each_pair's_order": {"agree": 20, "disagree": 1}}, "PBE0-D3(BJ) against ωB97M-V": {"on_each_member's_sign": {"agree": 7, "disagree": 0}, "on_each_pair's_order": {"agree": 20, "disagree": 1}, "mean_difference": 0.0843, "mean_absolute_difference_as_percent_of_the_mean_size": 4.8, "mean_absolute_difference_in_changes_between_members_as_percent_of_their_mean_size": 18.8}, "r²SCAN-D4 against ωB97M-V": {"on_each_member's_sign": {"agree": 7, "disagree": 0}, "on_each_pair's_order": {"agree": 20, "disagree": 1}, "mean_difference": 0.0157, "mean_absolute_difference_as_percent_of_the_mean_size": 6.8, "mean_absolute_difference_in_changes_between_members_as_percent_of_their_mean_size": 24.8}, "B2GP-PLYP-D3(BJ) against ωB97M-V": {"on_each_member's_sign": {"agree": 7, "disagree": 0}, "on_each_pair's_order": {"agree": 20, "disagree": 1}, "mean_difference": 0.0557, "mean_absolute_difference_as_percent_of_the_mean_size": 3.2, "mean_absolute_difference_in_changes_between_members_as_percent_of_their_mean_size": 11.2}, "CCSD(T) against ωB97M-V": {"on_each_member's_sign": {"agree": 7, "disagree": 0}, "on_each_pair's_order": {"agree": 20, "disagree": 0, "too_close_to_tell": 1}, "mean_difference": 0.00714, "mean_absolute_difference_as_percent_of_the_mean_size": 1.8, "mean_absolute_difference_in_changes_between_members_as_percent_of_their_mean_size": 6.7}}}, {"quantity": "the threshold at 0 K of dissociative ionisation, in eV", "methods_and_checks": ["A threshold is the least energy that an electron has to bring for the parts at rest, with no barrier or resonance calculated, and a negative one means that the step gives out energy. Single points in PySCF, in a triple-zeta basis with diffuse functions (quadruple zeta for CCSD(T)), on ωB97X-D3(BJ) structures, with a shared spin–orbit shift and, unless the value is vertical, zero-point energy. A member may never have been made. Each ion has the lowest form that any start reached. Other isomers weren't searched for, and may lie lower. The check that follows covers only the members that are marked as within it. On 16 measured thresholds of dissociative ionisation (of halomethanes, three hydrides and three carbonyls), ωB97M-V is off by a mean of 0.25 eV (2.1%), which passes the limit of 3% that was set beforehand, as do its trends."], "members": [{"member": "e⁻ + BMe2Et → BMe2⁺ + C2H5 + 2 e⁻", "ωB97M-V": 10.18, "PBE0-D3(BJ)": 10.17, "r²SCAN-D4": 9.99, "B2GP-PLYP-D3(BJ)": 10.15, "CCSD(T)": 10.33}, {"member": "e⁻ + AlMe2Et → AlMe2⁺ + C2H5 + 2 e⁻", "ωB97M-V": 9.36, "PBE0-D3(BJ)": 9.3, "r²SCAN-D4": 9.23, "B2GP-PLYP-D3(BJ)": 9.3, "CCSD(T)": 9.47}, {"member": "e⁻ + GaMe2Et → GaMe2⁺ + C2H5 + 2 e⁻", "ωB97M-V": 8.89, "PBE0-D3(BJ)": 8.79, "r²SCAN-D4": 8.74, "B2GP-PLYP-D3(BJ)": 8.85, "CCSD(T)": 9.03}, {"member": "e⁻ + InMe2Et → InMe2⁺ + C2H5 + 2 e⁻", "ωB97M-V": 8.31, "PBE0-D3(BJ)": 8.15, "r²SCAN-D4": 8.06, "B2GP-PLYP-D3(BJ)": 8.2, "CCSD(T)": 8.36}, {"member": "e⁻ + SiMe2Et → SiMe2⁺ + C2H5 + 2 e⁻", "ωB97M-V": 10.13, "PBE0-D3(BJ)": 10.19, "r²SCAN-D4": 10.07, "B2GP-PLYP-D3(BJ)": 10.15, "CCSD(T)": 10.34}, {"member": "e⁻ + GeMe2Et → GeMe2⁺ + C2H5 + 2 e⁻", "ωB97M-V": 9.67, "PBE0-D3(BJ)": 9.67, "r²SCAN-D4": 9.59, "B2GP-PLYP-D3(BJ)": 9.71, "CCSD(T)": 9.88}, {"member": "e⁻ + SnMe2Et → SnMe2⁺ + C2H5 + 2 e⁻", "ωB97M-V": 9.13, "PBE0-D3(BJ)": 9.05, "r²SCAN-D4": 8.96, "B2GP-PLYP-D3(BJ)": 9.08, "CCSD(T)": 9.25}], "agreement": {"margin": 0.05, "all methods": {"on_each_member's_sign": {"agree": 7, "disagree": 0}, "on_each_pair's_order": {"agree": 20, "disagree": 0, "too_close_to_tell": 1}}, "PBE0-D3(BJ) against ωB97M-V": {"on_each_member's_sign": {"agree": 7, "disagree": 0}, "on_each_pair's_order": {"agree": 20, "disagree": 0, "too_close_to_tell": 1}, "mean_difference": -0.05, "mean_absolute_difference_as_percent_of_the_mean_size": 0.7, "mean_absolute_difference_in_changes_between_members_as_percent_of_their_mean_size": 10.8}, "r²SCAN-D4 against ωB97M-V": {"on_each_member's_sign": {"agree": 7, "disagree": 0}, "on_each_pair's_order": {"agree": 20, "disagree": 0, "too_close_to_tell": 1}, "mean_difference": -0.147, "mean_absolute_difference_as_percent_of_the_mean_size": 1.6, "mean_absolute_difference_in_changes_between_members_as_percent_of_their_mean_size": 9.6}, "B2GP-PLYP-D3(BJ) against ωB97M-V": {"on_each_member's_sign": {"agree": 7, "disagree": 0}, "on_each_pair's_order": {"agree": 20, "disagree": 0, "too_close_to_tell": 1}, "mean_difference": -0.0329, "mean_absolute_difference_as_percent_of_the_mean_size": 0.5, "mean_absolute_difference_in_changes_between_members_as_percent_of_their_mean_size": 7.3}, "CCSD(T) against ωB97M-V": {"on_each_member's_sign": {"agree": 7, "disagree": 0}, "on_each_pair's_order": {"agree": 20, "disagree": 0, "too_close_to_tell": 1}, "mean_difference": 0.141, "mean_absolute_difference_as_percent_of_the_mean_size": 1.5, "mean_absolute_difference_in_changes_between_members_as_percent_of_their_mean_size": 8.2}}}, {"quantity": "the threshold at 0 K of dissociative attachment, with the electron on what remains, in eV", "methods_and_checks": ["A threshold is the least energy that an electron has to bring for the parts at rest, with no barrier or resonance calculated, and a negative one means that the step gives out energy. Single points in PySCF, in a triple-zeta basis with diffuse functions (quadruple zeta for CCSD(T)), on ωB97X-D3(BJ) structures, with a shared spin–orbit shift and, unless the value is vertical, zero-point energy. A member may never have been made. Each ion has the lowest form that any start reached. Other isomers weren't searched for, and may lie lower. Thresholds of attachment aren't checked against measurements."], "members": [{"member": "e⁻ + BMe2Et → BMe2⁻ + C2H5", "ωB97M-V": 4.26, "PBE0-D3(BJ)": 4.21, "r²SCAN-D4": 4.03, "B2GP-PLYP-D3(BJ)": 4.2, "CCSD(T)": 4.1}, {"member": "e⁻ + AlMe2Et → AlMe2⁻ + C2H5", "ωB97M-V": 2.44, "PBE0-D3(BJ)": 2.33, "r²SCAN-D4": 2.25, "B2GP-PLYP-D3(BJ)": 2.4, "CCSD(T)": 2.32}, {"member": "e⁻ + GaMe2Et → GaMe2⁻ + C2H5", "ωB97M-V": 2.03, "PBE0-D3(BJ)": 2.0, "r²SCAN-D4": 1.85, "B2GP-PLYP-D3(BJ)": 2.04, "CCSD(T)": 2.03}, {"member": "e⁻ + InMe2Et → InMe2⁻ + C2H5", "ωB97M-V": 1.26, "PBE0-D3(BJ)": 1.19, "r²SCAN-D4": 0.99, "B2GP-PLYP-D3(BJ)": 1.18, "CCSD(T)": 1.19}, {"member": "e⁻ + SiMe2Et → SiMe2⁻ + C2H5", "ωB97M-V": 2.06, "PBE0-D3(BJ)": 2.08, "r²SCAN-D4": 1.93, "B2GP-PLYP-D3(BJ)": 2.11, "CCSD(T)": 2.04}, {"member": "e⁻ + GeMe2Et → GeMe2⁻ + C2H5", "ωB97M-V": 1.37, "PBE0-D3(BJ)": 1.36, "r²SCAN-D4": 1.18, "B2GP-PLYP-D3(BJ)": 1.41, "CCSD(T)": 1.38}, {"member": "e⁻ + SnMe2Et → SnMe2⁻ + C2H5", "ωB97M-V": 0.76, "PBE0-D3(BJ)": 0.7, "r²SCAN-D4": 0.52, "B2GP-PLYP-D3(BJ)": 0.71, "CCSD(T)": 0.73}], "agreement": {"margin": 0.05, "all methods": {"on_each_member's_sign": {"agree": 7, "disagree": 0}, "on_each_pair's_order": {"agree": 20, "disagree": 0, "too_close_to_tell": 1}}, "PBE0-D3(BJ) against ωB97M-V": {"on_each_member's_sign": {"agree": 7, "disagree": 0}, "on_each_pair's_order": {"agree": 20, "disagree": 0, "too_close_to_tell": 1}, "mean_difference": -0.0443, "mean_absolute_difference_as_percent_of_the_mean_size": 2.5, "mean_absolute_difference_in_changes_between_members_as_percent_of_their_mean_size": 4.0}, "r²SCAN-D4 against ωB97M-V": {"on_each_member's_sign": {"agree": 7, "disagree": 0}, "on_each_pair's_order": {"agree": 20, "disagree": 0, "too_close_to_tell": 1}, "mean_difference": -0.204, "mean_absolute_difference_as_percent_of_the_mean_size": 10.1, "mean_absolute_difference_in_changes_between_members_as_percent_of_their_mean_size": 4.3}, "B2GP-PLYP-D3(BJ) against ωB97M-V": {"on_each_member's_sign": {"agree": 7, "disagree": 0}, "on_each_pair's_order": {"agree": 20, "disagree": 0, "too_close_to_tell": 1}, "mean_difference": -0.0186, "mean_absolute_difference_as_percent_of_the_mean_size": 2.3, "mean_absolute_difference_in_changes_between_members_as_percent_of_their_mean_size": 4.8}, "CCSD(T) against ωB97M-V": {"on_each_member's_sign": {"agree": 7, "disagree": 0}, "on_each_pair's_order": {"agree": 20, "disagree": 0, "too_close_to_tell": 1}, "mean_difference": -0.0557, "mean_absolute_difference_as_percent_of_the_mean_size": 2.9, "mean_absolute_difference_in_changes_between_members_as_percent_of_their_mean_size": 5.9}}}]}